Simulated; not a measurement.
{"formula": "AgCr3O9", "space_group": "C222_1", "property": "electric field gradients and quadrupole couplings", "method": {"name": "r²SCAN+U (U = 1 eV on Cr)", "program": "dft", "known_error": "In our tests on 74 crystals, none a known magnet or with a U, 83 quadrupole couplings lay typically 10% from the measured ones, but small ones can be far off, and in four salts with nearly degenerate d orbitals Fe's Mössbauer splittings were mostly 1.6 to 3 times too large."}, "notes": ["The gradients are for atoms at rest. Vzz is the tensor's principal value of largest size. A coupling is the size of eQVzz/h, for the isotope's tabulated quadrupole moment Q (Stone, IAEA, INDC(NDS)-0833, 2021). A site's number counts its element's sites in the structure's order.", "The gradients are those of the magnetic state, whose order, uneven filling of the orbitals or slight distortion can give a site a gradient or an asymmetry that the structure's symmetry forbids. Where it makes a site's atoms differ, the largest is given. An NQR line leaves out the hyperfine field of that order, which would split it.", "The remaining notes are on the crystal's structure and ground state.", "r²SCAN+U can choose the wrong magnetic order, or give one to a crystal that really has none."], "caution": "Some of these results are doubtful; see the notes after them.", "structure": {"cell": {"a": 9.786, "b": 10.637, "c": 7.561}, "sites": [["Ag", "4a", 0.176, 0, 0], ["Cr", "4a", 0.7031, 0, 0], ["Cr", "8c", 0.0254, 0.293, 0.4654], ["O", "4b", 0, 0.346, 0.25], ["O", "8c", 0.006, 0.1462, 0.0199], ["O", "8c", 0.1016, 0.379, 0.9199], ["O", "8c", 0.1746, 0.3354, 0.5319], ["O", "8c", 0.2066, 0.0413, 0.6636]], "relaxed_in": "r²SCAN+U (U = 1 eV on Cr)", "starting_structure": "a calculated one from the Alexandria database"}, "values": {"sites": {"Ag": {"Vzz_1e21_V_per_m2": 4.2, "asymmetry": 0.24}, "Cr1": {"Vzz_1e21_V_per_m2": -4.07, "asymmetry": 0.34, "isotope": "53Cr", "quadrupole_coupling_size_MHz": 14.8, "highest_NQR_line_MHz": 7.53}, "Cr2": {"Vzz_1e21_V_per_m2": 4.66, "asymmetry": 0.5, "isotope": "53Cr", "quadrupole_coupling_size_MHz": 16.9, "highest_NQR_line_MHz": 8.79}, "O1": {"Vzz_1e21_V_per_m2": 5.2, "asymmetry": 0.18, "Vzz_axis": "at 19° to its shortest bond (to Cr)", "isotope": "17O", "quadrupole_coupling_size_MHz": 3.22, "highest_NQR_line_MHz": 0.959}, "O2": {"Vzz_1e21_V_per_m2": -5.86, "asymmetry": 0.23, "Vzz_axis": "at 67° to its shortest bond (to Cr)", "isotope": "17O", "quadrupole_coupling_size_MHz": 3.63, "highest_NQR_line_MHz": 1.08}, "O3": {"Vzz_1e21_V_per_m2": 5.84, "asymmetry": 0.29, "Vzz_axis": "at 24° to its shortest bond (to Cr)", "isotope": "17O", "quadrupole_coupling_size_MHz": 3.62, "highest_NQR_line_MHz": 1.07}, "O4": {"Vzz_1e21_V_per_m2": -5.25, "asymmetry": 0.27, "Vzz_axis": "at 71° to its shortest bond (to Cr)", "isotope": "17O", "quadrupole_coupling_size_MHz": 3.25, "highest_NQR_line_MHz": 0.961}, "O5": {"Vzz_1e21_V_per_m2": -5.36, "asymmetry": 0.44, "Vzz_axis": "at 70° to its shortest bond (to Cr)", "isotope": "17O", "quadrupole_coupling_size_MHz": 3.32, "highest_NQR_line_MHz": 0.962}}}, "ground_state": {"method": "r²SCAN+U", "program": "dft", "energy_above_hull_meV_per_atom": 112, "magnetic_order": "ferromagnetic"}, "notes_on_the_results": {"notes": ["By Löwdin's projections, O2's p orbital along the axis of Vzz holds 1.64 electrons, and the two across it 1.50 each on average; O3's p orbital along the axis of Vzz holds 1.50 electrons, and the two across it 1.65 each on average; O5's p orbital along the axis of Vzz holds 1.61 electrons, and the two across it 1.47 each on average. These counts move charge from anions to cations, so they compare only between sites with like neighbours, and to about 0.03 electron. In our tests an imbalance of under 0.2 electron followed the gradient poorly.", "At Ag, Cr1 and Cr2, a coarser mesh of k-points may change the gradient by up to a quarter, or by 0.04 × 10²¹ V/m² where it is small.", "The remaining notes are on the crystal's structure and ground state.", "The electrons with a U may settle in several states, and this is the lowest that a search found in this cell.", "The crystal comes out as a metal with its U, which suits insulators: a U favours moments, and an order of charges or orbitals that would open a gap can be missed."]}, "run_times": {"this_property": ["r²SCAN+U single point with electric field gradients, 2 runs (26 atoms, spin-polarised): 68 s (144 k-points) and 2.2 min (288 k-points) on 16 vCPUs (AMD EPYC).", "r²SCAN+U single point (26 atoms, 240 k-points, spin-polarised): 2.6 min on 16 vCPUs (AMD EPYC).", "Together these used 96 vCPU-minutes."]}}